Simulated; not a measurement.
{"formula": "YSiO2N", "space_group": "C2/c", "property": "point defect", "of": {"defect": "Eu on Y's site", "site": ["Y", "4a", 0, 0, 0]}, "method": {"name": "HSE06 supercell at one k-point, with the atoms held where r²SCAN left them after a search in PBEsol, and corrected for its size", "program": "VASP 6.6.1, with our DFT code for the band gap and the permittivities, and pydefect 0.10.1 for the correction", "known_error": "Levels of a 4f shell weren't checked against measurement, but in r²SCAN Eu's lay 1.1 and 2.9 eV nearer the valence band, in two crystals, than an empirical model of spectra puts them."}, "notes": ["Each charge's spin was set by Hund's rule. An electron that might trap itself beside it wasn't sought.", "The remaining notes are on the crystal's structure and ground state.", "The gap in r²SCAN is typically 20 to 30% too narrow, by our tests."], "caution": "Some of these results are doubtful; see the notes after them.", "values": {"stable_charges": null, "transition_levels": null}, "structure": {"cell": {"a": 7.03, "b": 12.197, "c": 18.19, "beta": 90.86}, "sites": [["Y", "4a", 0, 0, 0], ["Y", "4e", 0, 0.0084, 0.25], ["Y", "4e", 0, 0.3186, 0.25], ["Y", "4e", 0, 0.6551, 0.25], ["Y", "8f", 0.0196, 0.3344, 0.5006], ["Si", "8f", 0.0798, 0.1722, 0.6288], ["Si", "8f", 0.205, 0.2106, 0.1211], ["Si", "8f", 0.2161, 0.4562, 0.125], ["O", "8f", 0.1383, 0.1535, 0.1982], ["O", "8f", 0.1435, 0.1555, 0.042], ["O", "8f", 0.1641, 0.4841, 0.7028], ["O", "8f", 0.1663, 0.483, 0.5465], ["O", "8f", 0.1942, 0.1769, 0.708], ["O", "8f", 0.1966, 0.175, 0.5516], ["N", "8f", 0.0421, 0.0524, 0.8732], ["N", "8f", 0.0538, 0.2888, 0.8746], ["N", "8f", 0.0966, 0.3355, 0.123]], "relaxed_in": "r²SCAN", "starting_structure": "a measured one from the Crystallography Open Database"}, "ground_state": {"method": "r²SCAN", "program": "our DFT code", "energy_above_hull_meV_per_atom": 0, "magnetic_order": "none"}, "notes_on_the_results": {"notes": ["By its imaginary polar vibration the perfect crystal would distort at 0 K, and these numbers are for the undistorted form.", "Charges from +2 to −2 were calculated, in a supercell of 180 atoms whose images lie 12.2 Å apart. There, at one mean-value k-point, away from Γ, VASP relaxed 19 defect structures with PBEsol, and then, with r²SCAN, the best at each charge that the defect held. A relaxation stops, often at its first step in the second functional, once it is predicted to gain under 4 meV more in the first or 8 meV in the second, and that gain is counted. One that runs out of steps may have up to 50 meV left. The size correction (after Kumagai and Oba) uses a static permittivity taken as 11 to 32 by axis. In our DFT code's perturbation theory with r²SCAN a polar vibration is imaginary, at 31i cm⁻¹, so the crystal has no static permittivity of its own, and that vibration is taken as real and very soft. Of three sites it is on the one that is lowest at a charge of 0, by 0.13 and 0.17 eV in PBEsol. Its other charges were started only there, and on another site its levels may differ. Of the five sites that Y has, only three were calculated.", "VASP then ran HSE06 on three of the defect's structures and on the perfect cell, with the atoms held. Those are the states that were stable in r²SCAN or might become so, with any other spin that lay lowest in PBEsol but that neither of the two could hold, and the hybrid hasn't tested any other charge. The valence-band top is the perfect cell's highest level, moved by r²SCAN's step from its k-point to the true top, and the gap of 5.8 eV is HSE06's by our DFT code.", "Its levels in HSE06 aren't settled, since not every run finished soundly.", "Counting from the valence-band top, the study from r²SCAN's energies, in the same gap, has (+1/0) at 0.76 eV; (0/−1) at 3.36 eV.", "These further numbers aren't settled. HSE06 has only a state at a charge of 0, and so no level."]}, "run_times": {"this_property": ["Our DFT code, r²SCAN single point (60 atoms, 12 k-points): 6 s on 16 vCPUs (AMD EPYC).", "Our DFT code, HSE06 single point with band energies (60 atoms, 9 k-points, bands at 4 k-points): 9.0 min on 16 vCPUs (AMD EPYC).", "Our DFT code, r²SCAN single point with band energies (60 atoms, 30 k-points, bands at 4 k-points): 13 s on 16 vCPUs (AMD EPYC).", "Our DFT code, r²SCAN DFPT Γ-point phonons, permittivity and Born charges with their ground state (60 atoms, 12 k-points, further k-points of its own for the field's response): 3.6 min on 16 vCPUs (AMD EPYC).", "pydefect, finite-size charge corrections, 16 runs: 2 to 4 s each on 4 vCPUs, summing to 47 s.", "Its runs, timed or not, include those on the perfect crystal, and the semilocal search for the defect's structures."]}}